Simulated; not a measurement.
{"film": "amorphous InGaZnO₄ (cooled at 270 K/ps)", "defect": "a doubly ionised oxygen vacancy", "series": "Oxygen vacancies in whole cells of amorphous In–Ga–Zn oxides, from film to film", "method": "Plane-wave PAW DFT in our DFT code, at the one k-point (¼, ¼, ¼) and at the film's own fixed lattice. r²SCAN found the structures, with the middle of a smooth cutoff at 330 eV in the searches and then at 540 eV. HSE06, DD-PBE0 and HISS are single points at those structures, at 510 eV. DD-PBE0 has 1/ε∞ = 0.279 of exact exchange, by the film's calculated ε∞, and HISS is a double range-separated hybrid. An even number of electrons was relaxed without spin, and then tested for a lower magnetic state in r²SCAN, but not in the hybrids. \"HSE06, relaxed\" has each structure converged again in HSE06. The search alone was at the k-point (½, ½, ½). A site is named by the metals about its O in the perfect film. A vacancy's site is the O's place that is left over when all O are matched to those by the least movement. The vacancy was relaxed at every O, and again with each near O halfway into it. Further starts came from a learned potential, which relaxed nine hard shakes at every O, and annealed the 16 lowest sites for 16 ps at up to 900 K. The neutral vacancy was relaxed at every O and about the lowest ionised forms, with metals drawn together, but had no anneal of its own, which may raise the level. A neutral form counts only if it keeps its electrons, though one that gives them to the conduction band may lie lower. A minimum or a hop wasn't kept if its atoms that move over 0.5 Å (16 or more, for a neutral form) form a chain across the cell, and so join their own images. A glass can relax for good when it's disturbed. So at low or limiting minima the defect was undone and the film relaxed, and any gain of over 0.05 eV was added back there, and at each minimum that is nearer to that film than to the first. That test can miss a gain, so a low site may still owe some of its depth to one. It can also find a gain that a form hadn't taken, which puts that form too high. A vacancy's O was put back in its own place and in other holes, 24 of them for the lowest sites. A minimum's chain across the cell was counted from the first film. But once the search had ended, up to two refused minima of charge +2 were tested further, if they lay over 0.05 eV under the lowest and had no chain as counted from a film that had relaxed for good. Each was kept if it stayed that low after more tests for a gain, and also after allowing for its change against plain vacancies in a cell four times as large. A gain that those tests found was also added back at any kept minimum that is nearer to its film than to every earlier one. The table's energies are r²SCAN single points at 540 eV on the search's structures. An O's lowest minimum may also be one that the search for hops came upon, and the low sites were searched hardest. The cell's lowest were relaxed again at 540 eV. A linear fit of ours, of the hybrids' energies to interatomic distances, then picked any further minima of charge +2 that a hybrid might put under the lowest, and up to three of those were converged too. One was passed over if it lay in another relaxed film, or if its own or a neighbour's undoing showed a gain in r²SCAN, or by that fit one of over half its depth in a hybrid. No value is the fit's. A formation energy has the Fermi level at the same method's conduction edge, with the atoms at rest, counts O from ½O₂ and H from ½H₂, and has Kumagai and Oba's correction for a charge's images, as the mean over the cell's converged structures at that charge. The level is the Fermi level at which the lowest forms that were found at the two charges tie, wherever they lie in the cell. It's counted from that edge, so one in the gap is negative. Lengths, charges and harmonic wavenumbers are r²SCAN's. In, Ga and Zn count as bonded to O within 2.65, 2.35 and 2.5 Å, and to H within 2.45, 2.2 and 2.25. A bond to O is broken or made if it passes that by 0.15 Å on both sides.", "film's_making": "The film is modelled by 8 cubic, periodic and stoichiometric cells of 168 atoms, with no surface and no hydrogen of their own. A learned potential cooled each from a melt, at 270 K/ps from 1,900 to 700 K, at no pressure. r²SCAN relaxed the cells to zero pressure, though a cube keeps a shear stress of about 1 GPa, and aged them: it put a vacancy (neutral, and +2) or a proton at each O, or a hydride beside each metal atom, relaxed, undid that and relaxed again, and kept any form that was over 0.04 eV lower with no O–O or metal–metal bond. A wider search can still find lower ones. A sputtered or ALD film isn't made so, and its structure may differ.", "known_errors": "In six cells of different compositions, r²SCAN's search for the ionised vacancy went on with more starts at every O, about 65% more hops and a longer anneal at 1,000 K, which lowered the lowest site in two, by 0.05 and 0.15 eV (2 and 10% of the long-range barrier). None of those cells was of lowered density. A minimum that is nearer to several relaxed films than to the first takes the greatest of their gains, which may be too much. At the search's own sites every method takes r²SCAN's gain, which the lowest has in about a third of the cells. Some of a site's depth in a hybrid may be a gain of the film's that r²SCAN lacks. The remaining tests were of defects at single sites in such films. Forms in five compositions were relaxed again in cells eight times as large, in r²SCAN at the lower cutoff and with no new search. Some bare vacancies then gave their electrons to the band, and fell by 0.4 to 1.5 eV (30% of r²SCAN's gap or more), so the small cell can hold forms that a film wouldn't. They were all three neutral ones whose filled level lay within 0.3 eV of the conduction edge, three of 13 from there to 0.7, and seven of nine at +1 within 0.6, but none of 13 deeper forms. With electrons kept at the defect, 39 levels moved by 0.05 eV (root mean square; 4% of that gap), and 81 formation energies by 0.06, but 20 others, in which more than five atoms move over 0.5 Å, by 0.18 (15%). At the same structures, 16 r²SCAN levels differed in VASP by 0.04 eV, and 40 formation energies by 0.07 (root mean squares; 3 and 5% of the gap). From each method's conduction edge, 29 levels lay on average 0.57 eV higher in r²SCAN than in the RPA with G₀W₀'s edge, and 0.40 higher in HSE06 (19 and 14% of G₀W₀'s gap). DD-PBE0's and HISS's differed from the RPA's by 2 and 5% of it (root mean squares), though their gaps are 17% wider.", "lab_check": "We found no measured thermodynamic level or formation energy of this defect in an amorphous film, so those and their trends with composition are unchecked. In crystalline ZnO, each method makes the vacancy deep, with no stable +1 charge, as is observed. Its filled level's depth there was 32% (1.0 eV) less than its absorption peak's energy in HSE06, which misses our bar of 0.8 eV, and 9 to 11% less in DD-PBE0 and HISS. With no bar set, 53 neutral vacancies' filled levels in amorphous InGaZnO₄ were compared with the mean optical depths of states in two sorts of transistor, which were put down to vacancies only by comparison with DFT. On average HSE06's were 17 and 31% too shallow, DD-PBE0's 36 and 13% too deep, and HISS's within 15%. HSE06's gap of amorphous InGaZnO₄ is 21% under measured ones, and DD-PBE0's and HISS's are 8 to 9% over.", "cell": {"name": "cell 3", "atoms": "In24 Ga24 Zn24 O96", "side_Å": 13.01, "film's_density_g/cm³": 5.75, "defects_per_cm³": "5e+20"}, "table_in_r²SCAN": {"columns": "the O that was taken out and its metals; after a plain relaxation, the O whose place is vacant, the furthest move of an atom in Å and the energy; and the energy of the lowest minimum that was found with the first O's place vacant. Energies are in eV, over the table's lowest.", "rows": ["72 GaZn3 72 1.0 1.07 1.07", "73 In2Ga2 131 1.9 1.73 none", "74 In2GaZn 74 1.1 1.19 1.07", "75 InGa2 132 1.8 1.29 2.79", "76 In2GaZn 76 0.8 2.27 2.27", "77 In3Zn 77 1.1 1.94 0.99", "78 InGaZn2 78 1.4 0.93 0.60", "79 GaZn3 156 1.9 1.29 1.47", "80 InZn2 80 0.8 1.26 1.23", "81 In2GaZn 81 0.9 1.08 1.08", "82 InGaZn 162 2.4 0.73 1.65", "83 InGaZn 83 1.1 1.15 1.06", "84 In2Ga 134 2.6 1.03 2.24", "85 In4 140 1.6 0.30 0.50", "86 In3Ga 86 1.0 2.87 2.87", "87 GaZn3 87 1.8 0.28 0.24", "88 InGaZn 88 0.8 1.76 1.69", "89 In2Ga2 89 0.8 1.01 0.65", "90 In3Ga 90 1.0 1.40 0.87", "91 Ga2Zn 141 2.6 0.74 none", "92 InGaZn 92 1.2 2.30 1.87", "93 In2GaZn 114 1.5 0.63 0.71", "94 In4 90 1.6 1.08 1.04", "95 In2Zn2 95 0.4 2.35 2.35", "96 InGaZn2 96 1.1 2.83 2.83", "97 InGaZn 136 1.5 1.48 1.17", "98 In2GaZn 98 0.7 3.12 2.72", "99 InGaZn 99 0.9 1.22 1.06", "100 In3Ga 100 0.7 2.96 2.96", "101 In2Ga 101 1.0 1.84 1.19", "102 InGa2 102 1.0 2.20 2.20", "103 InGa2 103 0.8 4.05 3.06", "104 Ga2Zn 104 0.9 3.35 3.35", "105 In2GaZn 105 1.3 0.34 0.22", "106 Ga3 106 0.8 1.22 0.73", "107 InGa2 107 1.1 1.92 1.92", "108 In2Zn 108 1.0 1.15 0.74", "109 Zn4 109 1.2 2.15 2.05", "110 In2Ga 110 1.2 1.31 1.31", "111 InZn3 111 1.0 2.27 2.27", "112 InGa2Zn 112 1.2 1.50 1.50", "113 InGaZn 113 0.6 3.48 3.26", "114 InGa2 114 1.4 0.63 0.38", "115 In2Zn2 115 0.4 2.06 2.06", "116 InGa2 107 2.8 1.92 3.52", "117 In2Zn 117 0.9 1.85 1.84", "118 InGaZn 118 0.9 0.59 0.57", "119 In3Zn 162 3.0 0.77 2.72", "120 Ga2Zn 140 1.9 0.30 none", "121 In2Zn2 164 2.4 0.89 2.02", "122 In2GaZn 122 1.7 1.63 1.63", "123 InZn3 123 0.5 2.38 1.59", "124 Ga2Zn 124 1.9 1.42 0.78", "125 Ga2Zn 125 0.9 2.28 1.91", "126 In2Ga 126 1.4 1.19 1.12", "127 Ga2Zn 127 1.6 0.81 0.27", "128 In2Zn2 128 0.7 0.81 0.36", "129 In3Zn 129 0.7 1.48 1.35", "130 InGaZn 130 0.8 3.01 2.93", "131 In3Zn 131 0.8 1.26 1.26", "132 In2Ga 132 1.2 0.75 0.44", "134 In2GaZn 134 0.9 1.08 0.79", "135 Ga2Zn2 135 0.8 1.91 1.91", "136 In2GaZn 136 0.6 1.54 1.43", "137 GaZn2 137 1.3 1.31 1.31", "138 In2Ga 138 1.5 1.77 1.77", "139 In3Ga 118 1.9 0.57 0.54", "140 In2GaZn 140 0.8 0.91 0.27", "141 InGaZn2 141 1.2 0.74 0.00", "142 GaZn2 87 1.8 0.28 0.38", "143 In2GaZn 143 1.3 0.24 0.09", "144 Ga2 144 0.6 2.88 2.84", "145 InGa2 145 0.8 2.28 2.27", "146 In2Ga 146 1.4 0.17 0.16", "147 InZn2 147 0.9 0.79 0.64", "148 InGaZn2 148 1.2 1.94 1.94", "149 InGaZn2 149 0.9 2.20 2.20", "150 InGaZn 150 0.9 1.73 1.23", "151 InZn2 151 1.0 0.34 0.34", "152 GaZn3 152 0.5 2.47 2.47", "153 In3Zn 153 0.9 2.75 2.69", "154 Ga2Zn 154 0.9 2.07 0.96", "155 In3 155 0.5 1.61 0.92", "156 GaZn3 156 0.9 1.11 1.10", "157 InGa2 157 0.7 1.64 1.64", "158 Ga2Zn 158 1.2 1.63 1.02", "159 In2Ga 143 1.5 0.70 none", "160 GaZn2 160 1.8 2.17 2.17", "161 Ga3 161 1.0 2.44 2.10", "162 In2Ga 162 0.8 0.73 0.55", "163 Ga2Zn2 163 1.2 2.83 2.83", "164 In3Zn 164 1.1 0.89 0.66", "165 In2Ga2 165 1.0 2.01 1.66", "166 InGa2 166 0.9 2.28 2.28", "167 In2Zn2 167 0.8 2.06 2.04"], "after_a_plain_relaxation": {"mean_eV": 1.56, "standard_deviation_eV": 0.83, "mean_by_metals_eV": {"InZn2": "0.80 at 3 sites", "In2Ga": "1.05 at 9 sites", "GaZn3": "1.25 at 5 sites", "GaZn2": "1.25 at 3 sites", "In2GaZn": "1.28 at 11 sites", "In3Zn": "1.51 at 6 sites", "Ga2Zn": "1.58 at 8 sites", "In2Ga2": "1.58 at 3 sites", "In2Zn2": "1.64 at 5 sites", "InGaZn2": "1.73 at 5 sites", "InGaZn": "1.74 at 10 sites", "In3Ga": "1.95 at 4 sites", "InGa2": "2.02 at 9 sites"}}}, "O_whose_plain_relaxation_failed_or_spanned_the_cell": {"InGaZn": 1}, "cell's_gap_eV": {"r²SCAN": 1.24, "HSE06": 2.32, "DD-PBE0": 3.29, "HISS": 3.19, "HSE06, relaxed": 2.4}, "lowest_at_charge_+2": [{"site": "O 141 (InGaZn2)", "its_metals_in_the_perfect_film_(and_how_many_O_each_has)": "Ga at 1.83 Å (4 O), Zn at 2.06 Å (4 O), Zn at 2.17 Å (5 O), In at 2.24 Å (6 O)", "film's_change": {"furthest_move": "Zn by 3.61 Å", "move_over_0.5_Å": "2 Zn, 12 O, 2 Ga and 2 In", "bonds_broken": "3 In–O, 2 Ga–O and 4 Zn–O", "bonds_made": "2 In–O, 2 Ga–O and 7 Zn–O"}, "atoms_within_3.5_Å_xyz": "O -1.90 0.26 -0.13; Zn -1.38 -1.60 -0.77; In 1.52 0.07 1.87; Zn 1.81 -0.89 -1.33; Ga -1.48 1.88 -0.81; O 0.48 -2.29 -1.00; O -0.05 1.67 -1.98; O 0.16 -1.53 2.18; O 2.49 -1.18 0.51; O 2.06 1.85 1.11; O 2.65 0.78 -1.61; Zn 1.25 -2.82 0.93; O -1.51 2.90 0.78; O -1.84 -1.10 -2.63; O -2.42 -2.38 0.70; Zn -0.94 0.46 -3.31; O 0.22 1.03 3.33", "formation_energy_eV": {"r²SCAN": 2.1, "HSE06": 2.35, "DD-PBE0": 3.25, "HISS": 3.51, "HSE06, relaxed": 2.41}}, {"site": "O 141 (InGaZn2)", "its_metals_in_the_perfect_film_(and_how_many_O_each_has)": "Ga at 1.83 Å (4 O), Zn at 2.06 Å (4 O), Zn at 2.17 Å (5 O), In at 2.24 Å (6 O)", "film's_change": {"furthest_move": "Zn by 3.63 Å", "move_over_0.5_Å": "2 Zn, 12 O, 2 Ga and 2 In", "bonds_broken": "3 In–O, 2 Ga–O and 3 Zn–O", "bonds_made": "3 In–O, 2 Ga–O and 6 Zn–O"}, "atoms_within_3.5_Å_xyz": "O -1.86 0.26 -0.10; Zn -1.33 -1.60 -0.74; Zn 1.85 -0.90 -1.31; In 1.55 0.07 1.89; Ga -1.44 1.88 -0.79; O 0.53 -2.29 -0.97; O -0.01 1.68 -1.96; O 0.20 -1.53 2.20; O 2.53 -1.18 0.53; O 2.08 1.86 1.11; O 2.68 0.78 -1.60; Zn 1.28 -2.82 0.97; O -1.79 -1.10 -2.60; O -1.49 2.91 0.80; Zn -0.89 0.46 -3.29; O -2.38 -2.38 0.72", "formation_energy_eV": {"r²SCAN": 2.15, "HSE06": 2.41, "DD-PBE0": 3.31, "HISS": 3.58, "HSE06, relaxed": 2.47}}, {"site": "O 143 (In2GaZn)", "its_metals_in_the_perfect_film_(and_how_many_O_each_has)": "Zn at 2.02 Å (4 O), In at 2.09 Å (5 O), In at 2.13 Å (5 O), Ga at 2.15 Å (5 O)", "film's_change": {"furthest_move": "O by 1.28 Å", "move_over_0.5_Å": "5 O and 2 Zn", "bonds_broken": "2 In–O, 2 Ga–O and 3 Zn–O", "bonds_made": "2 In–O and 3 Zn–O"}, "atoms_within_3.5_Å_xyz": "In -0.20 -1.71 -0.65; O -0.96 -0.93 1.47; O 1.75 -0.98 -0.06; Ga -0.73 0.87 1.82; O 1.02 1.29 1.73; In 2.10 1.16 -0.02; O -1.85 1.61 0.49; O 0.73 -0.47 -2.46; Zn -2.47 0.55 -1.00; O -2.27 -1.52 -0.94; O 1.35 2.55 -1.38; O -1.52 1.36 -2.52; Ga 2.46 -1.07 -1.85; Zn -2.87 -1.50 1.07; Zn -0.04 -2.53 2.31; O -0.08 -3.41 0.52", "formation_energy_eV": {"r²SCAN": 2.19, "HSE06": 2.31, "DD-PBE0": 3.17, "HISS": 3.21, "HSE06, relaxed": 2.37}}], "lowest_at_charge_0,_from_216_starts": [{"site": "O 155 (In3)", "trapped_electrons": {"of_the_highest_filled_level": "In with 3 O has 20% (and gains 0.72 e), In with 5 O has 11% (and gains 0.44 e)", "closest_of_those_metals": "In–In at 2.83 Å, against 3.44 in the perfect film"}, "film's_change": {"furthest_move": "O by 0.96 Å", "move_over_0.5_Å": "1 O and 1 Zn", "bonds_broken": "1 In–O and 1 Zn–O", "bonds_made": "1 In–O and 1 Zn–O"}, "atoms_within_3.5_Å_xyz": "In 1.17 -1.24 0.44; In -0.41 -0.30 -1.72; In -1.78 1.04 0.94; O -2.43 0.19 -0.82; O -0.26 2.49 0.70; O -0.30 -2.37 1.65; O -0.81 0.49 2.80; O 2.21 -0.36 2.08; O -1.68 -2.35 -1.10; O 1.18 0.72 -2.77; O 2.70 1.52 -0.25; Zn 0.99 1.08 2.88", "formation_energy_eV": {"r²SCAN": 2.24, "HSE06": 2.01, "DD-PBE0": 2.04, "HISS": 2.32, "HSE06, relaxed": 2.01}}, {"site": "O 155 (In3)", "trapped_electrons": {"of_the_highest_filled_level": "In with 3 O has 20% (and gains 0.72 e), In with 5 O has 11% (and gains 0.44 e)", "closest_of_those_metals": "In–In at 2.82 Å, against 3.44 in the perfect film"}, "film's_change": {"furthest_move": "O by 0.96 Å", "move_over_0.5_Å": "1 O", "bonds_broken": "1 In–O", "bonds_made": "1 In–O"}, "atoms_within_3.5_Å_xyz": "In -0.41 -0.42 -1.69; In 1.20 -1.24 0.48; In -1.77 1.03 0.94; O -2.39 0.19 -0.83; O -0.25 2.49 0.69; O -0.29 -2.37 1.66; O -0.80 0.49 2.79; O 1.17 0.68 -2.71; O -1.68 -2.36 -1.10; O 2.23 -0.35 2.12; O 2.71 1.50 -0.20; Zn 1.00 1.08 2.91", "formation_energy_eV": {"r²SCAN": 2.3, "HSE06": 2.06, "DD-PBE0": 2.09, "HISS": 2.35, "HSE06, relaxed": 2.05}}], "level_(+2/0)_from_the_conduction_edge_eV": {"r²SCAN": 0.07, "HSE06": -0.15, "DD-PBE0": -0.56, "HISS": -0.45, "HSE06, relaxed": -0.18}, "methods_agree_on_its_sign": false, "notes": ["The defect was undone at 59 minima of charge +2, and gains of up to 0.54 eV were added back at 54 of all 579."], "run_times": ["rough r²SCAN relaxations of a search, in our DFT code, 119 runs (167 atoms): 158 to 1,453 s each on 4 vCPUs (AMD EPYC, Intel Xeon).", "relaxations with a learned potential, and not DFT, 2 runs (167 atoms): 86 to 90 s each on one shared H100.", "anneals by molecular dynamics, and relaxations with a learned potential, and not DFT, 2 runs (167 atoms): 326 to 470 s each on one shared H100.", "r²SCAN single points at the search's sites, with the search for lower states, in our DFT code, 7 runs (167 atoms): 33 to 114 s each on one H200.", "r²SCAN relaxation and single point, in our DFT code, 7 runs (167 atoms): 11 to 17 s each on one H200.", "single points in HSE06, DD-PBE0, HISS, with the search for lower states, in our DFT code, 19 runs (167 to 168 atoms): 36 to 50 s each on one H200.", "HSE06 relaxation and single point, in our DFT code, 8 runs (167 to 168 atoms): 20 to 23 s each on one H200.", "r²SCAN relaxation and single point, in our DFT code (168 atoms): 244 s on 8 vCPUs (AMD EPYC).", "rough r²SCAN relaxations of a search, in our DFT code (168 atoms): 48 s on 8 vCPUs (AMD EPYC).", "single points in r²SCAN, HSE06, DD-PBE0, HISS, with the search for lower states, in our DFT code (168 atoms): 120 s on one H200.", "single points in HSE06, with the search for lower states, in our DFT code (168 atoms): 39 s on one H200.", "the whole cell's rough r²SCAN force constants, by finite differences, in our DFT code, 16 runs (167 atoms): 116 to 138 s each on one H200.", "r²SCAN saddle search and single point, in our DFT code, 11 runs (167 atoms): 12 to 26 s each on one H200.", "HSE06 saddle search and single point, in our DFT code, 11 runs (167 atoms): 26 to 45 s each on one H200.", "the molecule O₂ in each method, in our DFT code (2 atoms): 69 s on one H200.", "r²SCAN saddle search and single point, in our DFT code (167 atoms): 451 s on 8 vCPUs (Intel Xeon).", "single points in HSE06, DD-PBE0, HISS, with the search for lower states, in our DFT code (167 atoms): 44 s on one H100.", "HSE06 saddle search and single point, in our DFT code (167 atoms): 61 s on one H100.", "the whole cell's rough r²SCAN force constants, by finite differences, in our DFT code (167 atoms): 126 s on one H100."]}